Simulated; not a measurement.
{"material": "amorphous SiO₂/largely crystalline HfO₂ with an oxide layer of Y, at 3.6×10¹⁴ cations/cm²", "family": "thinner and thicker dipole layers between amorphous silica and largely crystalline hafnia", "design": {"dopant": "Y", "codopant": null, "share": 50, "cations": 4}, "added_cations_1e14_per_cm2": {"Y": 3.63}, "method": "Learned potentials made this structure. NEP89 quenched the two films, and PET-MAD relaxed them, and then, with every mass set to 25 u, melted the middle of the stack at 5000 K, held it at 3200 K for 4.5 ps, cooled it to 1400 K in 9 ps and then to 100 K, and relaxed it. r²SCAN at 500 eV (PAW, Γ point, dipole correction) then relaxed it for up to 12 steps, towards 0.12 eV/Å. Atoms tagged 0 stayed where the potentials put them, and those tagged 2 moved as one body. The undoped stacks' and crystalline oxides' values were calculated beforehand in the DFT code, with the same PAW files. A threshold shift is the vacuum step of a blank, which is the same stack with a layer of HfO₂, less this stack's. The blank's layer has as many cations as this one. What HSE06 adds to the blank is taken from a blank with eight. No cell was tested for whether bonds still join the silica to the hafnia.", "check_against_measurements": "At this dose the method failed its check. With La, Al and Y, mean shifts from the blank were 0.165 V off, where predicting no shift gives 0.166, though the three came out in the measured order. From the stack with no layer, which wasn't the check's zero, they were 0.05 V off. The measured values were interpolated or scaled from other doses, and the other elements and quantities are unchecked at this one. Measured with Y alone, in other stacks: −0.14 V for 0.1 nm of its oxide, and −0.22 V for 0.7 nm (Zheng et al., IEEE Transactions on Electron Devices, 2022).", "limits": "There is no silicon channel, gate metal or fixed charge, and the layer was put at the interface by hand. The potentials have no explicit long-range electrostatics. PET-MAD's energies favour large dipoles more than r²SCAN's do, so it probably exaggerates differences between layers. The slab's free faces can set its gap. The melt's height is fixed by an assumed volume for each oxide, which the added thickness mostly repeats.", "note": "This is one small glass. Its step scatters from glass to glass by 0.6 to 1.2 V, depending on the layer, so only the mean of many is a prediction. A state's shares are as the DFT code divides it among the atoms, and another division would give other shares.", "zero_of_the_shifts": "The blank only adds HfO₂ to HfO₂, which should shift nothing, yet its vacuum step lies 0.21 ± 0.05 V from that of the stack with no layer, for an unknown cause. So the zero of these shifts is unsure by about that much, and those from the blank were mostly more negative than the measured ones. This layer's mean shift is negative from the blank and positive from the stack with no layer, so the calculation doesn't show which way it moves a threshold.", "threshold_shift_of_all_cells_V": {"mean": -0.165, "standard_error": 0.071, "cells": 128, "mean_from_the_stack_with_no_layer": 0.048}, "r2SCAN": {"vacuum_step_hafnia_less_silica_eV": -0.878, "slab_gap_eV": 4.334, "highest_filled_state_shares": {"O": 0.94, "Si": 0.04, "Hf": 0.01, "Y": 0.01}, "lowest_empty_state_shares": {"O": 0.47, "Si": 0.0, "Hf": 0.37, "Y": 0.16}, "threshold_shift_V": -0.044, "largest_force_left_eV_per_angstrom": 0.109, "dopants": {"Y": {"effective_coordination_number": 4.15, "oxygen_bond_angstrom": 2.215, "share_of_its_oxygens_on_Si": 0.36, "share_of_its_oxygens_on_Hf": 0.64}}, "Si_O_Si_bridges": 44, "oxygens_on_one_Si": 8, "O_O_bonds": 0}, "structure_from_the_learned_potentials": {"cell_angstrom": [10.5, 10.5, 28.0], "elements": "O O Si Si Si O O O Si O O Si O O Si O Si O Si Si O O O O O Si O Si O O O O Si O Si Si O O Si O O O O Si O O O O O O Si O O Si O O O O O O Si O Si O Si Si O O O Si Si O O O O O O O Hf O O Hf O Hf O Hf Hf O Hf O Hf Hf O O Hf O O O Hf O O O O O O Hf O O Hf O O Hf O O Hf O Hf O Hf O Hf Hf Hf O Hf O Hf O O O Hf O O O O O O O O O Hf O O Hf Y O Y O O Y O Y O O", "tags": "1110001110011001101110100001111000000010001001111010111100111110101110002211112111212211122112112221222112211121111121111221221112121211221111121111111111", "positions_angstrom": [[4.202, 8.466, 10.191], [9.565, 0.738, 10.528], [0.756, 6.187, 10.778], [5.177, 0.056, 6.829], [10.236, 8.836, 7.215], [8.065, 0.122, 8.528], [6.861, 4.217, 12.934], [2.514, 9.144, 12.066], [6.172, 0.611, 12.342], [1.141, 4.42, 7.608], [4.697, 5.555, 5.648], [1.044, 3.135, 11.682], [7.628, 8.516, 14.146], [2.021, 5.082, 5.244], [1.091, 3.98, 6.042], [9.939, 6.964, 11.246], [4.216, 10.489, 14.763], [6.965, 6.523, 6.792], [9.061, 10.001, 9.622], [4.621, 4.123, 9.224], [0.971, 6.355, 9.195], [5.476, 10.496, 8.392], [8.166, 6.79, 9.192], [4.266, 1.364, 6.43], [8.49, 2.088, 6.799], [3.159, 6.142, 5.774], [2.283, 10.496, 5.458], [4.801, 9.988, 9.855], [2.158, 6.703, 11.424], [1.714, 2.324, 10.421], [5.528, 4.163, 10.555], [9.384, 10.019, 6.419], [2.674, 8.983, 5.972], [4.204, 9.258, 6.55], [2.622, 1.268, 6.442], [8.585, 3.684, 6.456], [8.774, 4.814, 7.636], [2.877, 6.382, 7.361], [2.791, 1.641, 9.395], [6.706, 0.15, 6.223], [2.934, 7.616, 5.09], [1.292, 8.655, 6.804], [0.216, 9.868, 13.378], [8.154, 0.487, 6.95], [1.854, 2.555, 5.864], [8.373, 8.968, 10.628], [3.234, 4.97, 9.441], [4.384, 1.195, 15.814], [3.989, 2.655, 8.95], [9.471, 7.399, 7.022], [6.455, 3.401, 11.656], [7.084, 4.106, 5.865], [7.371, 6.784, 11.693], [8.855, 1.695, 11.605], [5.935, 10.246, 11.006], [4.258, 7.096, 12.623], [10.009, 3.853, 5.609], [5.543, 4.683, 8.012], [1.672, 7.774, 14.156], [0.616, 4.618, 11.16], [8.414, 7.347, 10.687], [7.814, 2.745, 10.953], [1.717, 9.265, 13.473], [2.164, 1.002, 8.002], [3.402, 7.875, 11.535], [2.068, 5.464, 8.425], [10.141, 2.451, 12.284], [3.522, 0.434, 10.155], [5.588, 2.087, 12.113], [8.352, 6.4, 7.654], [6.032, 5.204, 6.538], [10.206, 9.215, 8.796], [9.434, 3.327, 21.265], [1.928, 10.188, 20.646], [10.048, 1.845, 19.349], [4.856, 6.792, 17.338], [10.001, 6.769, 17.462], [1.249, 5.154, 14.86], [3.37, 8.588, 21.095], [0.283, 8.668, 18.828], [5.074, 5.698, 19.99], [9.072, 8.754, 17.639], [10.012, 8.672, 22.91], [5.829, 3.693, 19.706], [1.958, 1.593, 22.571], [3.139, 1.552, 20.908], [9.041, 10.005, 14.472], [2.267, 5.038, 18.946], [8.658, 5.14, 17.304], [4.188, 3.37, 21.061], [8.745, 1.409, 21.06], [0.766, 0.145, 18.939], [9.446, 1.446, 15.107], [6.869, 4.744, 21.806], [5.976, 10.41, 19.943], [4.086, 4.503, 15.01], [9.825, 7.022, 21.024], [7.271, 7.735, 22.836], [5.996, 6.608, 21.885], [2.52, 10.343, 17.574], [9.939, 10.163, 20.77], [1.563, 3.544, 20.772], [2.039, 8.64, 22.725], [7.512, 4.645, 19.028], [4.549, 9.068, 15.556], [0.685, 6.914, 22.485], [1.782, 6.803, 20.786], [2.138, 1.8, 19.142], [6.098, 7.389, 18.893], [1.954, 7.228, 16.954], [1.951, 5.019, 22.794], [3.563, 1.827, 17.517], [1.901, 2.836, 16.901], [7.865, 0.74, 12.643], [6.464, 8.31, 15.727], [4.648, 1.329, 19.203], [8.778, 5.231, 21.026], [9.844, 0.137, 17.531], [0.867, 3.477, 18.726], [9.883, 3.53, 17.069], [1.113, 6.745, 18.819], [3.082, 5.164, 21.086], [0.57, 3.376, 22.466], [3.03, 8.039, 19.213], [8.441, 8.531, 21.431], [9.954, 1.411, 22.753], [3.46, 8.558, 17.349], [10.126, 5.081, 19.253], [5.317, 9.213, 18.231], [7.438, 10.325, 21.429], [5.326, 4.998, 16.338], [9.975, 5.202, 22.806], [9.92, 8.671, 15.679], [5.455, 8.379, 20.648], [7.485, 6.878, 20.407], [7.681, 9.993, 16.313], [4.0, 6.755, 22.146], [4.366, 0.012, 21.333], [7.166, 4.11, 16.396], [7.719, 9.121, 19.219], [0.437, 6.855, 15.539], [7.043, 1.901, 19.923], [9.177, 5.793, 15.281], [0.746, 10.261, 22.359], [0.736, 3.071, 15.043], [5.391, 0.006, 13.626], [8.49, 1.707, 16.965], [2.663, 10.355, 14.31], [6.112, 6.459, 15.074], [7.637, 6.048, 13.628], [7.481, 7.292, 17.3], [2.969, 5.484, 13.499], [1.95, 3.327, 13.001], [4.836, 3.575, 17.904]]}, "structure_after_r2SCAN": {"cell_angstrom": [10.5, 10.5, 28.0], "elements": "O O Si Si Si O O O Si O O Si O O Si O Si O Si Si O O O O O Si O Si O O O O Si O Si Si O O Si O O O O Si O O O O O O Si O O Si O O O O O O Si O Si O Si Si O O O Si Si O O O O O O O Hf O O Hf O Hf O Hf Hf O Hf O Hf Hf O O Hf O O O Hf O O O O O O Hf O O Hf O O Hf O O Hf O Hf O Hf O Hf Hf Hf O Hf O Hf O O O Hf O O O O O O O O O Hf O O Hf Y O Y O O Y O Y O O", "tags": "1110001110011001101110100001111000000010001001111010111100111110101110002211112111212211122112112221222112211121111121111221221112121211221111121111111111", "positions_angstrom": [[4.249, 8.519, 10.155], [9.606, 0.824, 10.442], [0.794, 6.267, 10.753], [5.177, 0.056, 6.829], [10.236, 8.836, 7.215], [8.065, 0.122, 8.528], [6.961, 4.316, 12.891], [2.562, 9.286, 11.959], [6.27, 0.724, 12.279], [1.141, 4.42, 7.608], [4.697, 5.555, 5.648], [1.109, 3.215, 11.65], [7.818, 8.718, 14.085], [2.021, 5.082, 5.244], [1.091, 3.98, 6.042], [9.954, 6.998, 11.236], [4.345, 10.693, 14.699], [6.965, 6.523, 6.792], [9.087, 10.039, 9.614], [4.623, 4.152, 9.226], [0.982, 6.394, 9.165], [5.476, 10.496, 8.392], [8.175, 6.824, 9.186], [4.266, 1.364, 6.43], [8.49, 2.088, 6.799], [3.159, 6.142, 5.774], [2.283, 10.496, 5.458], [4.836, 10.036, 9.856], [2.188, 6.819, 11.38], [1.757, 2.384, 10.396], [5.531, 4.25, 10.553], [9.384, 10.019, 6.419], [2.674, 8.983, 5.972], [4.204, 9.258, 6.55], [2.622, 1.268, 6.442], [8.585, 3.684, 6.456], [8.774, 4.814, 7.636], [2.877, 6.382, 7.361], [2.818, 1.67, 9.379], [6.706, 0.15, 6.223], [2.934, 7.616, 5.09], [1.292, 8.655, 6.804], [0.342, 10.128, 13.287], [8.154, 0.487, 6.95], [1.854, 2.555, 5.864], [8.422, 9.02, 10.645], [3.227, 4.982, 9.45], [4.499, 1.426, 15.72], [4.007, 2.687, 8.918], [9.471, 7.399, 7.022], [6.525, 3.512, 11.612], [7.084, 4.106, 5.865], [7.379, 6.859, 11.686], [8.914, 1.818, 11.498], [5.988, 10.323, 10.979], [4.278, 7.241, 12.614], [10.009, 3.853, 5.609], [5.543, 4.683, 8.012], [1.76, 8.029, 14.089], [0.695, 4.698, 11.132], [8.434, 7.396, 10.676], [7.869, 2.874, 10.859], [1.826, 9.495, 13.382], [2.164, 1.002, 8.002], [3.427, 7.98, 11.497], [2.068, 5.464, 8.425], [10.188, 2.554, 12.195], [3.571, 0.497, 10.159], [5.669, 2.189, 12.052], [8.352, 6.4, 7.654], [6.032, 5.204, 6.538], [10.206, 9.215, 8.796], [9.647, 3.603, 21.191], [2.141, 10.463, 20.572], [10.284, 2.119, 19.307], [5.03, 7.056, 17.288], [10.173, 7.023, 17.403], [1.402, 5.378, 14.808], [3.583, 8.864, 21.02], [0.479, 8.936, 18.749], [5.281, 5.971, 19.923], [9.262, 9.014, 17.572], [10.225, 8.947, 22.835], [6.031, 3.956, 19.636], [2.172, 1.868, 22.497], [3.352, 1.827, 20.834], [9.191, 10.228, 14.418], [2.456, 5.311, 18.853], [8.824, 5.402, 17.214], [4.401, 3.645, 20.986], [8.958, 1.684, 20.986], [0.972, 0.406, 18.861], [9.578, 1.682, 15.044], [7.082, 5.02, 21.731], [6.185, 10.673, 19.867], [4.212, 4.698, 15.01], [10.038, 7.297, 20.95], [7.484, 8.01, 22.762], [6.209, 6.884, 21.81], [2.7, 10.603, 17.513], [10.152, 10.438, 20.695], [1.776, 3.819, 20.697], [2.252, 8.915, 22.65], [7.683, 4.925, 18.928], [4.685, 9.298, 15.516], [0.898, 7.19, 22.41], [1.995, 7.079, 20.712], [2.356, 2.081, 19.071], [6.294, 7.653, 18.821], [2.128, 7.493, 16.886], [2.164, 5.294, 22.72], [3.744, 2.093, 17.444], [2.06, 3.078, 16.839], [7.952, 0.881, 12.553], [6.629, 8.558, 15.639], [4.855, 1.58, 19.109], [8.991, 5.507, 20.952], [9.996, 0.413, 17.503], [1.056, 3.739, 18.662], [10.027, 3.772, 17.009], [1.291, 7.001, 18.759], [3.295, 5.44, 21.011], [0.783, 3.652, 22.391], [3.236, 8.304, 19.156], [8.654, 8.806, 21.357], [10.167, 1.687, 22.679], [3.635, 8.81, 17.3], [10.32, 5.342, 19.189], [5.514, 9.472, 18.155], [7.651, 10.6, 21.355], [5.465, 5.256, 16.294], [10.188, 5.478, 22.732], [10.107, 8.94, 15.635], [5.668, 8.655, 20.573], [7.698, 7.156, 20.33], [7.846, 10.242, 16.226], [4.213, 7.03, 22.072], [4.579, 0.288, 21.258], [7.322, 4.408, 16.289], [7.912, 9.392, 19.144], [0.614, 7.103, 15.479], [7.258, 2.176, 19.821], [9.344, 6.046, 15.212], [0.959, 10.537, 22.285], [0.847, 3.297, 15.028], [5.555, 0.146, 13.606], [8.627, 1.951, 16.905], [2.817, 10.562, 14.183], [6.229, 6.707, 15.008], [7.747, 6.155, 13.613], [7.663, 7.56, 17.206], [3.107, 5.57, 13.438], [2.007, 3.419, 12.975], [5.027, 3.828, 17.843]]}, "run_times": ["melt and quench of 2 cells with the learned potential PET-MAD, 64 runs (154 atoms): 2,004 to 4,438 s each on 4 vCPUs (AMD EPYC, Intel Xeon).", "r²SCAN relaxation, 128 runs (154 atoms): 98 to 738 s each on 16 vCPUs (AMD EPYC, Intel Xeon).", "HSE06 single point, 4 runs (154 atoms): 364 to 607 s each on 16 vCPUs (AMD EPYC)."]}